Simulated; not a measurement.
{"material": "amorphous In₄₅Ga₂₈Ge₂₇ oxide", "nominal_atomic_percent": {"Ga": 10.63, "Ge": 10.25, "In": 17.08, "O": 62.05}, "how_its_cells_were_made": "The learned potential PET-MAD-S 1.6 cooled 6 melts of about 101 atoms (starting temperature 3500 to 3900 K) at 77 to 85 K/ps, with its pressure corrected to DFT's, to 45% of their starting temperature, and then to 300 K in a few ps. VASP, in r²SCAN+rVV10 without spin, then relaxed each glass's atoms and volume at 0 K. Springs kept the hot anions from pairing. So fast a quench leaves more disorder than a real glass has, and the composition may really crystallise or unmix.", "cell": "Number 5 of 6. One cell's values scatter about the glass's.", "atoms_in_the_cell": {"Ga": 11, "Ge": 10, "In": 17, "O": 62}, "structure": {"method": "A learned potential's quench, last relaxed in r²SCAN+rVV10 by our DFT code.", "cubic_cell_side_angstrom": 10.668, "positions_angstrom": {"Ga": [[6.23, 9.8, 9.7], [4.12, 6.31, 2.73], [0.78, 10.44, 4.1], [4.7, 7.0, 8.0], [4.88, 3.27, 1.96], [1.9, 4.36, 3.89], [4.2, 3.96, 7.38], [0.29, 2.24, 6.44], [6.4, 1.88, 8.58], [5.85, 4.51, 9.99], [3.99, 0.77, 10.57]], "Ge": [[1.72, 7.16, 4.66], [8.2, 2.91, 0.56], [2.14, 1.67, 2.47], [5.72, 8.66, 1.78], [2.44, 8.9, 9.51], [8.58, 0.29, 5.45], [10.67, 7.01, 9.91], [7.09, 3.51, 6.01], [9.33, 0.42, 8.71], [6.97, 8.43, 6.68]], "In": [[4.19, 9.23, 4.84], [2.3, 4.57, 0.33], [9.45, 9.98, 1.08], [7.15, 5.32, 2.61], [2.14, 8.81, 1.86], [6.6, 0.76, 2.37], [1.47, 5.41, 7.4], [4.33, 2.12, 5.03], [9.31, 5.5, 5.41], [7.63, 6.94, 9.85], [9.33, 2.53, 3.42], [2.87, 0.76, 7.43], [8.09, 8.34, 3.85], [10.4, 5.68, 2.26], [0.32, 8.84, 6.79], [0.85, 2.11, 9.98], [9.31, 4.04, 8.55]], "O": [[0.04, 4.33, 3.86], [0.48, 1.49, 3.34], [10.67, 4.08, 6.71], [2.78, 2.78, 3.75], [5.1, 3.24, 8.76], [0.91, 7.25, 8.34], [7.15, 9.86, 5.65], [2.56, 5.22, 2.37], [10.42, 0.1, 10.05], [9.77, 9.71, 4.83], [1.74, 9.75, 8.14], [5.54, 10.48, 0.74], [2.54, 0.0, 3.17], [8.61, 1.34, 1.39], [6.31, 7.3, 2.88], [1.81, 8.91, 5.22], [7.69, 0.51, 9.32], [5.18, 4.83, 3.0], [9.77, 3.2, 10.4], [7.13, 8.62, 8.4], [6.35, 8.27, 0.13], [9.34, 10.1, 7.28], [5.27, 7.97, 6.46], [5.13, 0.48, 8.95], [5.51, 2.19, 3.41], [3.0, 2.78, 6.63], [1.36, 2.77, 1.25], [1.46, 7.95, 10.63], [5.38, 9.73, 3.22], [10.18, 1.91, 8.17], [6.01, 5.99, 8.78], [0.2, 6.94, 5.78], [9.39, 8.06, 10.62], [7.98, 0.95, 3.92], [4.23, 0.26, 5.96], [8.03, 4.64, 6.97], [7.87, 3.98, 4.48], [7.47, 3.24, 9.5], [7.73, 9.43, 2.13], [1.22, 0.74, 5.99], [0.3, 9.64, 2.37], [5.37, 3.89, 5.9], [8.03, 7.37, 5.79], [9.36, 6.08, 8.98], [9.38, 1.89, 5.61], [6.44, 2.68, 1.04], [3.52, 5.64, 7.69], [2.82, 10.02, 0.18], [1.03, 7.22, 3.05], [1.48, 4.12, 9.12], [7.1, 5.37, 0.48], [0.42, 5.69, 0.39], [8.74, 3.98, 1.97], [4.01, 8.33, 9.01], [4.35, 4.44, 0.45], [2.21, 5.49, 5.29], [7.02, 1.91, 6.8], [8.85, 6.42, 3.42], [3.5, 7.38, 4.16], [2.71, 1.53, 9.35], [3.71, 1.82, 1.43], [4.04, 7.81, 1.59]]}}, "density": {"method": "The volume that VASP's r²SCAN+rVV10 gave after the learned potential's quench.", "known_error": "It was 4% from the measured density (root mean square) in 45 oxide glasses and dense films.", "g_per_cm3": 6.07}, "thermal_conductivity": {"method": "Calculated by the harmonic theory of Allen and Feldman, in r²SCAN+rVV10 without spin, by our plane-wave PAW DFT code. That relaxed the cell's atoms again at its volume, to 0.003 eV/Å, and found its force constants by perturbation theory, at 500 eV and Γ. They were interpolated to 4×4×4 wavevectors, with the long-ranged forces of the Born charges. A mode's diffusivity sums its couplings to the others by the heat flux, and we gave that sum's delta function a Gaussian's standard deviation of 1.1 meV, which is four spacings of the lower half of the modes. The modes have Bose–Einstein statistics, and the structure is frozen at every temperature. Anharmonicity, the long free paths of sound waves, any electrons' heat and a film's interfaces are left out.", "known_error": "It usually reads low, and it failed its check on films. For about 55 bulk oxide glasses at room temperature, it gave a median 0.8 of the measured value, and 0.65 to 1.1 for eight in ten. About a quarter of those were measured as diffusivities, which we multiplied by our own heat capacities. For 19 oxide and nitride films the median was 0.8 too, but that range was 0.5 to 1.6, and it predicted the changes between one laboratory's films no better than assuming none. In–Zn and In–Ga–Zn oxides read 0.45 to 0.75, and no oxide of Hf or Zr could be checked. Other temperatures are nearly unchecked, and the cold values can be much lower still, as Si₃N₄'s was at 100 K.", "at_300_k_w_per_m_k": 0.85, "along_x_y_and_z_at_300_k_w_per_m_k": [0.855, 0.855, 0.841], "by_temperature_w_per_m_k": {"100 K": 0.47, "150 K": 0.621, "200 K": 0.725, "250 K": 0.799, "300 K": 0.85, "400 K": 0.914, "500 K": 0.95, "600 K": 0.971}}, "dielectric_response": {"method": "Perturbation theory in r²SCAN+rVV10 by our DFT code, on a shifted 2×2×2 mesh, with the ions' part from the harmonic modes at Γ. One soft mode can dominate that part in a cell.", "known_error": "These weren't themselves checked against measurements. In 356 oxide cells both constants were a median 2% above those of a method in VASP, whose static constant erred by about 25% against measured oxides. That one was 1.6 to 1.8 times too high for five of nine films with much La or Zr, and only 0.4 to 0.6 of the four highest measured constants, those of Nb₂O₅, SrTa₂O₆, LaLuO₃ and a bismuth borate.", "electronic_dielectric_constant": 4.0, "static_dielectric_constant": 14.0, "mean_born_charges_e": {"Ga": 3.05, "Ge": 3.58, "In": 3.34, "O": -2.03}}, "run_times": ["r²SCAN+rVV10 relaxation, perturbation theory with a field and Allen–Feldman sums in our DFT code (100 atoms): 776 s on 16 vCPUs (AMD EPYC)."]}